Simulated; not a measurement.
{"formula": "Nb12Sn3Sb", "space_group": "Pmmm", "property": "plasma frequency and Fermi velocity", "method": {"name": "r²SCAN", "program": "The DFT code and BoltzTraP2 26.3.1", "known_error": "In our tests on 28 metals, its plasma frequencies missed the measured ones by 13% in the median and were mostly too high, most of all in the magnets Fe and FeSn, at 1.7 and 2.6 times the measured."}, "notes": ["BoltzTraP2 interpolated the bands from 2119 irreducible k-points. The sums over the Fermi surface are at 300 K, without spin–orbit coupling. The plasma frequency is Drude's, unscreened. All electrons are taken to have one mean free path λ, which isn't calculated. Correlations that make electrons heavier are left out."], "structure": {"cell": {"a": 5.296, "b": 5.288, "c": 10.623}, "sites": [["Nb", "2m", 0, 0.2502, 0], ["Nb", "2n", 0, 0.2516, 0.5], ["Nb", "2s", 0.5, 0, 0.1244], ["Nb", "2s", 0.5, 0, 0.3759], ["Nb", "4x", 0.2538, 0.5, 0.251], ["Sn", "1f", 0.5, 0.5, 0], ["Sn", "2q", 0, 0, 0.25], ["Sb", "1h", 0.5, 0.5, 0.5]], "relaxed_in": "r²SCAN", "starting_structure": "a calculated one from the Materials Project"}, "values": {"plasma_frequency_eV": 2.94, "rms_fermi_velocity_1e5_m_per_s": 1.99, "resistivity_times_mean_free_path_1e-16_ohm_m2": 13.4, "lowest_plasma_frequency_eV": 2.92, "highest_plasma_frequency_eV": 2.96, "resistivity_times_mean_free_path_along_best_axis_1e-16_ohm_m2": 13.2, "resistivity_times_mean_free_path_along_worst_axis_1e-16_ohm_m2": 13.5}, "ground_state": {"method": "r²SCAN", "program": "dft", "energy_above_hull_meV_per_atom": 1, "magnetic_order": "none"}, "notes_on_the_results": {"notes": ["The plasma frequency is 2.96 eV along b, 2.92 along c and 2.92 along a, with a root mean square of 2.94. On their own k-mesh, these sums have 1.54 states per eV and atom at the Fermi level.", "The resistivity times λ is 13.2 × 10⁻¹⁶ Ω m² along b, 13.4 along a and 13.5 along c, with a harmonic mean of 13.4."]}, "run_times": {"this_property": ["r²SCAN single point with band energies, 11 runs (16 atoms, 144 k-points): from 13 s (bands at 56 k-points) to 53 s (bands at 855 k-points) on 16 vCPUs (AMD EPYC), summing to 7.3 min.", "BoltzTraP2, band interpolation and Boltzmann transport, 5 runs (16 atoms): from 4 s (16 bands, 56 irreducible k-points) to 26 s (17 bands, 2,119 irreducible k-points) on 4 vCPUs (AMD EPYC), summing to 48 s.", "Together these used 2.0 vCPU-hours."]}}